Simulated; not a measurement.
{"formula": "K2CuIn3Se6", "space_group": "C2/c", "property": "electric field gradients and quadrupole couplings", "method": {"name": "r²SCAN+rVV10", "program": "dft", "known_error": "In our tests on 74 crystals, 83 quadrupole couplings of various elements lay typically 10% from the measured ones, and within 25% four times in five, though small ones can be far off."}, "notes": ["The gradients are for atoms at rest. Vzz is the tensor's principal value of largest size. A coupling is the size of eQVzz/h, for the isotope's tabulated quadrupole moment Q (Stone, IAEA, INDC(NDS)-0833, 2021). A site's number counts its element's sites in the structure's order.", "Spin–orbit coupling is left out, which can move the gradients at and beside In. In our tests it moved some heavy elements' by next to nothing, and Bi's in Bi₂Se₃ by over half.", "The remaining notes are on the crystal's structure and ground state.", "r²SCAN+rVV10 puts Cu's and Ag's filled d levels too high, so such a compound's gap is typically 0.6 to 1.1 eV too narrow, and can close."], "caution": "Some of these results are doubtful; see the notes after them.", "values": {"sites": {"K1": {"Vzz_1e21_V_per_m2": 0.66, "asymmetry": 0.61, "isotope": "39K", "quadrupole_coupling_size_MHz": 0.963, "highest_NQR_line_MHz": 0.51}, "K2": {"Vzz_1e21_V_per_m2": 0.65, "asymmetry": 0.65, "isotope": "39K", "quadrupole_coupling_size_MHz": 0.946, "highest_NQR_line_MHz": 0.505}, "Cu": {"Vzz_1e21_V_per_m2": 0.68, "asymmetry": 0.75, "Vzz_axis": "at 81° to its shortest bond (to Se)", "isotope": "63Cu", "quadrupole_coupling_size_MHz": 3.6, "highest_NQR_line_MHz": 1.96}, "In1": {"Vzz_1e21_V_per_m2": -2.14, "asymmetry": 0.59, "isotope": "115In", "quadrupole_coupling_size_MHz": 39.9, "highest_NQR_line_MHz": 6.47}, "In2": {"Vzz_1e21_V_per_m2": -2.13, "asymmetry": 0.59, "isotope": "115In", "quadrupole_coupling_size_MHz": 39.8, "highest_NQR_line_MHz": 6.44}, "In3": {"Vzz_1e21_V_per_m2": 1.59, "asymmetry": 0.96, "isotope": "115In", "quadrupole_coupling_size_MHz": 29.8, "highest_NQR_line_MHz": 4.57}, "In4": {"Vzz_1e21_V_per_m2": -2.05, "asymmetry": 0.87, "isotope": "115In", "quadrupole_coupling_size_MHz": 38.2, "highest_NQR_line_MHz": 5.96}, "Se1": {"Vzz_1e21_V_per_m2": -23.5, "asymmetry": 0.43}, "Se2": {"Vzz_1e21_V_per_m2": -19.6, "asymmetry": 0.41}, "Se3": {"Vzz_1e21_V_per_m2": -19.8, "asymmetry": 0.45}, "Se4": {"Vzz_1e21_V_per_m2": -19.6, "asymmetry": 0.41}, "Se5": {"Vzz_1e21_V_per_m2": -19.8, "asymmetry": 0.45}, "Se6": {"Vzz_1e21_V_per_m2": -23.5, "asymmetry": 0.43}}}, "structure": {"cell": {"a": 11.464, "b": 11.473, "c": 21.231, "beta": 97.87}, "sites": [["K", "8f", 0.0696, 0.1747, 0.0838], ["K", "8f", 0.1538, 0.451, 0.4162], ["Cu", "8f", 0.25, 0.1869, 0.75], ["In", "4e", 0, 0.0613, 0.25], ["In", "4e", 0, 0.5647, 0.25], ["In", "8f", 0.0346, 0.1869, 0.8859], ["In", "8f", 0.2154, 0.437, 0.6138], ["Se", "8f", 0.061, 0.3217, 0.5381], ["Se", "8f", 0.1037, 0.4218, 0.1794], ["Se", "8f", 0.1247, 0.0595, 0.68], ["Se", "8f", 0.1395, 0.2042, 0.3206], ["Se", "8f", 0.1602, 0.3145, 0.82], ["Se", "8f", 0.1686, 0.0521, 0.962]], "relaxed_in": "r²SCAN+rVV10", "starting_structure": "a measured one from the Crystallography Open Database"}, "ground_state": {"method": "r²SCAN+rVV10", "program": "dft", "energy_above_hull_meV_per_atom": 8, "magnetic_order": "none"}, "notes_on_the_results": {"notes": ["By Löwdin's projections, Cu's d orbitals hold 9.83 electrons, and dxy + dx²−y² − (dxz + dyz)/2 − dz² is +0.01, with z along the axis of Vzz. These counts move charge from anions to cations, so they compare only between sites with like neighbours, and to about 0.03 electron. A positive imbalance makes Vzz more positive, but uneven p orbitals, which aren't counted, often outweigh it.", "Where the asymmetry is near 1, Vzz's sign and axis say little."]}, "run_times": {"this_property": ["r²SCAN+rVV10 single point with electric field gradients (48 atoms, 32 k-points): 89 s on 16 vCPUs (Intel Xeon).", "r²SCAN+rVV10 single point (48 atoms, 32 k-points): 92 s on 16 vCPUs (Intel Xeon).", "Together these used 48 vCPU-minutes."]}}